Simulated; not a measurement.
{"molecule": "[CuF]2", "what": "How copper monofluoride dimer ionises, takes up an electron and breaks into ions, in the gas", "formula": "Cu2F2", "about": "Each species is calculated as one molecule in vacuum, in its lowest form found. Molecules are chosen to fill series, and some have never been made.", "series": ["The ions of the dimer of CuX, in the gas", "Ions by the loss of a monomer from the dimer of CuX, in the gas"], "method": {"program": "PySCF 2.15.1, with density fitting. Our own code converges most of its orbitals, by direct minimisation, moves the atoms, and does some of its sums in a faster order.", "structures": "Relaxed in ωB97X-D3(BJ) and def2-TZVP (def2-SVP on C and H past 12 atoms), with core potentials beyond Kr, and with diffuse s and p functions for an anion. Differences of its forces gave the harmonic vibrations. Hirshfeld's charges and spins rest on spherical, spin-restricted Hartree–Fock atoms in their ground configurations, with fractional fillings.", "search": "A neutral's shapes, conformers and spins were searched with the learned potential OrbMol-v2, and then with DFT. Each ion was relaxed in its likely spins, first in def2-SVP, from the neutral's structure, from forms that the potential proposed and, with up to 8 atoms, from stretched and bent ones. It's the lowest form that any start reached, even if its bonds changed. Other isomers weren't searched for, and may lie lower. For [(CuF)2]⁺ and [(CuF)2]⁻, a low form with other bonds that the search had passed over was then tried in ωB97M-V. Whatever its spin, such a further form is given only if, with the shared terms, it's over 0.05 eV below the first in ωB97M-V, and below it in another functional too.", "energies": "Differences of single points on those structures, with all electrons and scalar relativity (X2C), in x2c-TZVPPall with diffuse s, p and d functions (on H, x2c-TZVPall with a diffuse s). Each electronic state is the lowest found in ωB97X-D3(BJ), and the other methods start from it. Open shells are unrestricted, and so is a singlet where that was found to lower it. The main method is ωB97M-V, whose VV10 term is added after convergence, and B2GP-PLYP is a double hybrid. Each species has the spin that is lowest in ωB97M-V, unless all three other functionals put another lower. PBE0, and r²SCAN more so, tend to spread a hole or an extra electron too widely, which makes such ions too stable. An anion counts only if it holds its electron, in ωB97M-V and at its own structure, since the energy of one that doesn't depends on the basis.", "CCSD(T)": "On BHandHLYP's determinant of the same state, in x2c-QZVPPall with diffuse s to f functions (on H, x2c-TZVPPall with diffuse s and p). The empty orbitals are cut to the natural ones with fillings over about 10⁻⁴, and MP2 adds the rest. The valence is correlated, with the outer core of groups 1 to 12 and the filled d shell of groups 13 and 14. It isn't extrapolated to a complete basis.", "shared_terms": "Every method's value includes the same spin–orbit shift, from two-component X2C with Boettger's screening, in a split-valence basis, with 30% exact and 70% non-collinear Slater exchange, whose spin part is scaled where a transition metal's spin would otherwise change. In tests that scaling itself lowered a state by up to 0.14 eV (2% of an ionisation energy), and which states had it isn't recorded. The shift can also miss much of a degenerate level's lowering, which matters most in small radicals of heavy metals. Adiabatic values and thresholds are for 0 K, with the same unscaled zero-point energies. Vertical ones have none. An affinity is positive where the anion lies below the neutral.", "neutrals_whose_search_was_refined_in_PBE0-D3(BJ)_in_dft": ["[CuF]2", "CuF"]}, "checks_against_measurements": ["On 24 measured vertical ionisation energies of transition metals' compounds (d⁰ and d¹⁰ halides and oxides, metallocenes and two carbonyls), ωB97M-V is off by a mean of 0.22 eV (2.3%), which passes the limit of 5% that was set beforehand, as do its trends. Its mean signed error is -0.7%, and its largest is 0.64 eV. Its differences between related molecules are 32% off, and 27 of the 30 that are clearly not zero have the right sign. The other methods' mean errors are PBE0-D3(BJ) 3.5% on 24, r²SCAN-D4 4.2% on 24, B2GP-PLYP-D3(BJ) 4.2% on 24, CCSD(T) 1.6% on 16.", "On 23 measured adiabatic ionisation energies of transition metals' compounds (small oxides, carbonyls, Cp compounds and three monofluorides), ωB97M-V is off by a mean of 0.22 eV (2.9%), which passes the limit of 5% that was set beforehand, as do its trends. It had no case like this one, so this counts as unchecked.", "On 36 measured adiabatic electron affinities of transition metals' compounds (mostly oxides and carbonyls, with only two halides), ωB97M-V is off by a mean of 0.20 eV (9.8%), which passes the limit of 12% that was set beforehand, as do its trends. It had no case like this one, so this counts as unchecked.", "On 14 measured vertical detachment energies (two thirds of them of metal halides' closed-shell anions), ωB97M-V is off by a mean of 0.13 eV (2.7%), but that is too few to judge. It gave no value for 1 more. Its mean signed error is -2.0%, and its largest is 0.22 eV. Its differences between related molecules are 17% off, and 5 of the 5 that are clearly not zero have the right sign. The other methods' mean errors are PBE0-D3(BJ) 11.1% on 14, r²SCAN-D4 15.0% on 14, B2GP-PLYP-D3(BJ) 5.4% on 14, CCSD(T) 1.2% on 14.", "On 16 measured thresholds of dissociative ionisation (of halomethanes, three hydrides and three carbonyls), ωB97M-V is off by a mean of 0.25 eV (2.1%), which passes the limit of 3% that was set beforehand, as do its trends. It had no case like this one, so this counts as unchecked.", "Vertical affinities and the other thresholds have no check of their own."], "check_of_the_search": "120 of these molecules, of up to 25 atoms, were drawn at random and calculated again from other starts, with twice the search. Of 63 main-group ones, 59 kept their ionisation energies and adiabatic affinity within 0.05 eV (about 0.5% of an ionisation energy), and in 1 a value changed by over 0.2 eV or only one search found the ion. Of 57 with a transition metal, 54 kept their ionisation energies and adiabatic affinity within 0.05 eV (about 0.5% of an ionisation energy), and in none a value changed by over 0.2 eV or only one search found the ion.", "check_in_a_second_code": "Psi4 1.11 repeated ωB97M-V's single points for 56 small molecules drawn at random, from its own first guess and with no search for the electronic state. Of 99 adiabatic ionisation energies and affinities, 88 agree within 0.02 eV (about 0.2% of an ionisation energy, or 1% of an affinity), and 9 differ by over 0.1 eV. In 8 of those Psi4's total energies are the higher, as they would be if it stopped in a higher state. The median difference is 0.3 meV. ", "doubts": ["Some of these results are doubtful; see the notes after them."], "ionisation": {"vertical_ionisation_energy": {"eV": {"ωB97M-V": 9.28, "PBE0-D3(BJ)": 9.21, "r²SCAN-D4": 9.22, "B2GP-PLYP-D3(BJ)": 9.97, "CCSD(T)": 9.5}, "agreement": "They agree on its sign, and span 0.76 eV (8% of ωB97M-V's).", "of_which_eV": {"spin–orbit": -0.02}}, "adiabatic_ionisation_energy": {"eV": {"ωB97M-V": 8.34, "PBE0-D3(BJ)": 8.34, "r²SCAN-D4": 8.8, "B2GP-PLYP-D3(BJ)": 8.94, "CCSD(T)": 8.43}, "agreement": "They agree on its sign, and span 0.60 eV (7% of ωB97M-V's).", "of_which_eV": {"zero-point": 0.0, "spin–orbit": -0.02}}, "the_ion's_relaxation_from_the_neutral's_structure_in_ωB97M-V_eV": -0.94, "the_orbital_that_is_emptied_in_ωB97M-V": {"percent_on": {"Cu 3d": 65, "Cu 4s": 19, "F 2p": 12, "beyond the free atoms' filled and partly filled shells": 4}, "rms_radius_Å": 1.3, "without_that_electron_it_is_a": "doublet"}}, "attachment": {"vertical_electron_affinity": {"eV": {"ωB97M-V": 1.92, "PBE0-D3(BJ)": 2.03, "r²SCAN-D4": 2.2, "B2GP-PLYP-D3(BJ)": 1.93, "CCSD(T)": 1.98}, "agreement": "They agree on its sign, and span 0.28 eV (15% of ωB97M-V's).", "of_which_eV": {"spin–orbit": 0.0}}, "adiabatic_electron_affinity": {"eV": {"ωB97M-V": 2.09, "PBE0-D3(BJ)": 2.17, "r²SCAN-D4": 2.25, "B2GP-PLYP-D3(BJ)": 2.09, "CCSD(T)": 2.08}, "agreement": "They agree on its sign, and span 0.17 eV (8% of ωB97M-V's).", "of_which_eV": {"zero-point": 0.02, "spin–orbit": 0.0}}, "anion's_vertical_detachment_energy": {"eV": {"ωB97M-V": 2.3, "PBE0-D3(BJ)": 2.4, "r²SCAN-D4": 2.55, "B2GP-PLYP-D3(BJ)": 2.31, "CCSD(T)": 2.34}, "agreement": "They agree on its sign, and span 0.25 eV (11% of ωB97M-V's).", "of_which_eV": {"spin–orbit": 0.0}}, "the_ion's_relaxation_from_the_neutral's_structure_in_ωB97M-V_eV": -0.16, "the_extra_electron's_orbital_in_the_relaxed_anion_in_ωB97M-V": {"percent_on": {"Cu 4s": 81, "Cu 3d": 6, "F 2p": 4, "beyond the free atoms' filled and partly filled shells": 7}, "rms_radius_Å": 2.0, "without_that_electron_it_is_a": "singlet"}}, "breaking": {"a_threshold_is": "The least energy that an electron has to bring, for two parts at rest in their lowest forms. An ion can appear later than that, since no barrier or rate of breaking is calculated, and attachment happens only at the molecule's resonances, which aren't calculated either. A negative threshold means that the step gives out energy. To break a bond into neutrals or an ion pair, an electron usually has to excite the molecule first, which can take several eV more than the energy given. Only the breaks that are listed were calculated, and another, such as one within a ligand or the loss of H2 or HX, may need less.", "breaks": [{"parts": [{"species": "CuF", "name": "copper monofluoride", "spins": {"CuF": "singlet", "CuF⁺": "doublet", "CuF⁻": "doublet"}, "in_ωB97M-V_eV": {"adiabatic ionisation energy": 10.36, "adiabatic electron affinity": 1.19}}], "thresholds": [{"bond dissociation energy at 0 K": "[CuF]2 → CuF + CuF", "eV": {"ωB97M-V": 1.77, "PBE0-D3(BJ)": 1.86, "r²SCAN-D4": 2.21, "B2GP-PLYP-D3(BJ)": 1.91, "CCSD(T)": 1.97}, "agreement": "They agree on its sign, and span 0.44 eV (25% of ωB97M-V's).", "of_which_eV": {"zero-point": -0.05, "spin–orbit": 0.0}}, {"dissociative ionisation": "e⁻ + [CuF]2 → CuF⁺ + CuF + 2 e⁻", "eV": {"ωB97M-V": 12.13, "PBE0-D3(BJ)": 12.12, "r²SCAN-D4": 12.49, "B2GP-PLYP-D3(BJ)": 12.87, "CCSD(T)": 12.51}, "agreement": "They agree on its sign, and span 0.75 eV (6% of ωB97M-V's).", "of_which_eV": {"zero-point": -0.04, "spin–orbit": -0.02}, "dissociation_energy_of_[(CuF)2]⁺_into_these_in_ωB97M-V_eV": 3.79}, {"dissociative attachment": "e⁻ + [CuF]2 → CuF⁻ + CuF", "eV": {"ωB97M-V": 0.58, "PBE0-D3(BJ)": 0.52, "r²SCAN-D4": 0.69, "B2GP-PLYP-D3(BJ)": 0.66, "CCSD(T)": 0.75}, "agreement": "They agree on its sign, and span 0.23 eV (40% of ωB97M-V's).", "of_which_eV": {"zero-point": -0.05, "spin–orbit": 0.0}, "dissociation_energy_of_[(CuF)2]⁻_into_these_in_ωB97M-V_eV": 2.67}, {"ion pair": "e⁻ + [CuF]2 → CuF⁺ + CuF⁻ + e⁻", "eV": {"ωB97M-V": 10.94, "PBE0-D3(BJ)": 10.79, "r²SCAN-D4": 10.97, "B2GP-PLYP-D3(BJ)": 11.62, "CCSD(T)": 11.29}, "agreement": "They agree on its sign, and span 0.83 eV (8% of ωB97M-V's).", "of_which_eV": {"zero-point": -0.05, "spin–orbit": -0.02}}]}]}, "structures": [{"species": "[CuF]2", "spin": "singlet", "in_ωB97X-D3(BJ)": {"parts": [{"part": "Cu", "count": 1, "Hirshfeld_charge_e": 0.51}, {"part": "Cu", "count": 1, "distances_Å": {"Cu–Cu": 2.428}, "Hirshfeld_charge_e": 0.31}, {"part": "F", "count": 1, "distances_Å": {"Cu–F": [1.871, 1.92]}, "Hirshfeld_charge_e": -0.36}, {"part": "F", "count": 1, "distances_Å": {"Cu–F": [1.758, 3.654]}, "Hirshfeld_charge_e": -0.46}], "zero_point_energy_eV": 0.119, "harmonic_wavenumbers_cm⁻¹": "81 167 195 344 484 641", "atoms_Å": "Cu 0.000 0.000 0.000; F -1.056 1.327 -0.899; Cu -1.270 -0.120 -2.066; F -1.324 -1.605 -3.003"}}, {"species": "[(CuF)2]⁺", "spin": "doublet", "⟨S²⟩_in_ωB97M-V": 0.75, "starts_relaxed": {"by the learned potential": 16, "by DFT": 7}, "in_ωB97X-D3(BJ)": {"parts": [{"part": "Cu", "count": 1, "Hirshfeld_charge_e": 0.73, "Hirshfeld_spin": 0.0}, {"part": "Cu", "count": 1, "distances_Å": {"Cu–Cu": 3.753}, "Hirshfeld_charge_e": 0.96, "Hirshfeld_spin": 0.84}, {"part": "F", "count": 1, "distances_Å": {"Cu–F": [1.82, 1.934]}, "Hirshfeld_charge_e": -0.36, "Hirshfeld_spin": 0.01}, {"part": "F", "count": 1, "distances_Å": {"Cu–F": [1.696, 5.449]}, "Hirshfeld_charge_e": -0.34, "Hirshfeld_spin": 0.14}], "zero_point_energy_eV": 0.123, "harmonic_wavenumbers_cm⁻¹": "54 59 165 166 206 588 750", "atoms_Å": "Cu 0.000 0.000 0.000; F -0.710 -0.812 -1.605; Cu -1.396 -1.556 -3.117; F -2.038 -2.248 -4.527"}}, {"species": "[(CuF)2]⁻", "spin": "doublet", "⟨S²⟩_in_ωB97M-V": 0.75, "starts_relaxed": {"by the learned potential": 16, "by DFT": 7}, "in_ωB97X-D3(BJ)": {"parts": [{"part": "Cu", "count": 1, "Hirshfeld_charge_e": -0.23, "Hirshfeld_spin": 0.89}, {"part": "Cu", "count": 1, "distances_Å": {"Cu–Cu": 2.746}, "Hirshfeld_charge_e": 0.17, "Hirshfeld_spin": 0.06}, {"part": "F", "count": 1, "distances_Å": {"Cu–F": [1.865, 1.998]}, "Hirshfeld_charge_e": -0.41, "Hirshfeld_spin": 0.05}, {"part": "F", "count": 1, "distances_Å": {"Cu–F": [1.807, 4.251]}, "Hirshfeld_charge_e": -0.53, "Hirshfeld_spin": 0.0}], "zero_point_energy_eV": 0.103, "harmonic_wavenumbers_cm⁻¹": "57 138 159 316 422 572", "atoms_Å": "Cu 0.000 0.000 0.000; F -1.021 1.574 0.688; Cu -2.419 1.203 -0.489; F -3.831 0.940 -1.585"}}], "notes_on_the_results": {"doubts": ["ωB97M-V is 0.38 eV from CCSD(T) for e⁻ + [CuF]2 → CuF⁺ + CuF + 2 e⁻ (and over 0.35 eV for 1 more threshold), so the main value is unsure.", "CCSD(T) is unsure, since its triples move it by 0.62 eV for the adiabatic ionisation energy.", "The double hybrid lies 0.70 eV outside the other functionals' range for the vertical ionisation energy (and over 0.6 eV for 1 threshold). Either side may be wrong, as where one determinant describes a species badly."]}, "run_times": ["ωB97X-D3(BJ) relaxations of a neutral species, with its vibrations, and its single points in four functionals and with spin–orbit coupling, and its ions at that structure, its Hartree–Fock orbitals and its dipole in small fields, in PySCF, 2 runs (2 to 4 atoms): 63 to 359 s each on 4 vCPUs (AMD EPYC, Intel Xeon).", "CCSD(T) in a quadruple-zeta basis, in PySCF, 6 runs (4 atoms): 267 to 1,918 s each on 32 vCPUs (AMD EPYC).", "search over the ions' shapes, conformers and spins, with the learned potential OrbMol-v2 (4 atoms): 28 s on 4 vCPUs (AMD EPYC).", "ωB97X-D3(BJ) relaxations of a cation, with its vibrations, and its single points in four functionals and with spin–orbit coupling, in PySCF, 2 runs (2 to 4 atoms): 90 to 576 s each on 4 vCPUs (AMD EPYC, Intel Xeon).", "ωB97X-D3(BJ) relaxations of an anion, with its vibrations, and its single points in four functionals and with spin–orbit coupling, in PySCF, 2 runs (2 to 4 atoms): 85 to 561 s each on 4 vCPUs (AMD EPYC, Intel Xeon).", "ωB97X-D3(BJ) relaxations of a cation, with a single point in ωB97M-V, in PySCF (4 atoms): 38 s on 4 vCPUs (AMD EPYC).", "ωB97X-D3(BJ) relaxations of an anion, with a single point in ωB97M-V, in PySCF (4 atoms): 105 s on 4 vCPUs (AMD EPYC).", "CCSD(T) in a quadruple-zeta basis, in PySCF, 3 runs (2 atoms): 59 to 134 s each on 8 vCPUs (AMD EPYC)."]}